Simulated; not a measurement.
{"formula": "LaPdAs", "space_group": "P6_3/mmc", "property": "surface energy and work function", "of": {"face": "(0 0 0 1)", "termination": "half a plane of La, with PdAs at 2.00 Å beneath it as cut"}, "method": {"name": "r²SCAN on a slab", "program": "dft", "known_error": "In our r²SCAN tests, work functions were 0.2 eV too low on average and up to 0.7 (37 faces of 16 crystals), and five elements' mean surface energies within 21% of measurement; compounds' are untested."}, "notes": ["The surface stress is rough: in our test on one face of a metal, it went from 0.8 to 1.9 N/m with the mesh and the thickness.", "The cut leaves half of one plane on each side, and a face that ends in a whole plane can have very different values.", "The cut breaks 17.8 La–As (3.24 Å), 17.8 La–Pd (3.24 Å) and 5.9 La–La (4.00 Å) bonds per nm², for the two new faces together.", "The slab is bare and stoichiometric. A learned potential (PET-OMat) chose its cut and starting positions, from which r²SCAN relaxed it. A reconstruction may have been missed, and no other thickness was tried."], "structure": {"cell": {"a": 4.407, "c": 8.007}, "sites": [["La", "2a", 0, 0, 0], ["Pd", "2c", "1/3", "2/3", 0.25], ["As", "2d", "1/3", "2/3", 0.75]], "relaxed_in": "r²SCAN", "starting_structure": "a calculated one from the Materials Project", "slab": {"atoms": 24, "thickness_A": 16.0, "surface_cell": {"a": 4.41, "b": 7.63, "gamma": 90.0}}}, "values": {"surface_energy_J_per_m2": 1.32, "work_function_eV": 2.02, "tensile_surface_stress_averaged_over_directions_N_per_m": 0.3, "outer_atoms_move_out_from_slab_middle_A": {"La": -0.38}}, "ground_state": {"method": "r²SCAN", "program": "dft", "energy_above_hull_meV_per_atom": 0, "magnetic_order": "none"}, "run_times": {"this_property": ["The learned potential PET-OMat, first guess at the structure, which DFT may not use (6 atoms): 9 s on 4 vCPUs (AMD EPYC).", "The learned potential PET-OMat, screening and relaxations of candidate slabs, 3 runs (at most 112 atoms): from 21 s (1 face) to 2.8 min (13 faces) on 16 vCPUs, summing to 4.1 min.", "r²SCAN relaxation in a fixed cell, 4 runs (cell with vacuum): from 54 s (24 atoms, 45 k-points, 6 steps) to 3.2 min (48 atoms, 25 k-points, 6 steps) on 16 vCPUs (AMD EPYC), summing to 7.2 min.", "r²SCAN single point, 6 runs: from 27 s (12 atoms, 936 k-points) to 2.8 min (48 atoms, 49 k-points, cell with vacuum) on 16 vCPUs (AMD EPYC), summing to 7.0 min.", "r²SCAN single point, 2 runs (6 atoms): 66 s (1,547 k-points) and 1.8 min (1,560 k-points) on 4 vCPUs (AMD EPYC).", "r²SCAN single point with band energies, 2 runs (cell with vacuum): 2.0 min (24 atoms, 91 k-points, bands at 26 k-points) and 2.5 min (48 atoms, 49 k-points, bands at 16 k-points) on 16 vCPUs (AMD EPYC).", "Together these used 6.3 vCPU-hours.", "These runs were for 4 cuts of its faces together."]}}